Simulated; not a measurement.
{"formula": "Cd2ZnAsI3", "space_group": "Pm", "property": "electric field gradients and quadrupole couplings", "method": {"name": "r²SCAN+rVV10", "program": "our DFT code", "known_error": "In our tests on 74 crystals, 83 quadrupole couplings of various elements lay typically 10% from the measured ones, and within 25% four times in five, though small ones can be far off."}, "notes": ["The gradients are for atoms at rest. Vzz is the tensor's principal value of largest size. A coupling is the size of eQVzz/h, for the isotope's tabulated quadrupole moment Q (Stone, IAEA, INDC(NDS)-0833, 2021). A site's number counts its element's sites in the structure's order.", "Spin–orbit coupling is left out, which can move the gradients at and beside I. In our tests it moved some heavy elements' by next to nothing, and Bi's in Bi₂Se₃ by over half.", "The remaining notes are on the crystal's structure and ground state.", "The gap in r²SCAN+rVV10 is typically 20 to 30% too narrow, by our tests."], "values": {"sites": {"Cd1": {"Vzz_1e21_V_per_m2": -13.5, "asymmetry": 0.24}, "Cd2": {"Vzz_1e21_V_per_m2": -19.3, "asymmetry": 0.36}, "Zn": {"Vzz_1e21_V_per_m2": -7.46, "asymmetry": 0.28, "isotope": "67Zn", "quadrupole_coupling_size_MHz": 22.0, "highest_NQR_line_MHz": 6.51}, "As": {"Vzz_1e21_V_per_m2": 2.71, "asymmetry": 0.58, "isotope": "75As", "quadrupole_coupling_size_MHz": 20.4, "highest_NQR_line_MHz": 10.7}, "I1": {"Vzz_1e21_V_per_m2": -38.6, "asymmetry": 0.54, "Vzz_axis": "along b", "isotope": "127I", "quadrupole_coupling_size_MHz": 642, "highest_NQR_line_MHz": 183}, "I2": {"Vzz_1e21_V_per_m2": -25.4, "asymmetry": 0.15, "Vzz_axis": "at 75° to its shortest bond (to Cd)", "isotope": "127I", "quadrupole_coupling_size_MHz": 422, "highest_NQR_line_MHz": 126}, "I3": {"Vzz_1e21_V_per_m2": -26.0, "asymmetry": 0.28, "Vzz_axis": "at 73° to its shortest bond (to Zn)", "isotope": "127I", "quadrupole_coupling_size_MHz": 433, "highest_NQR_line_MHz": 128}}}, "structure": {"cell": {"a": 7.144, "b": 4.454, "c": 7.758, "beta": 90.48}, "sites": [["Cd", "1a", 0, 0, 0], ["Cd", "1b", 0.0303, 0.5, 0.5796], ["Zn", "1a", 0.4702, 0, 0.7451], ["As", "1a", 0.1421, 0, 0.7009], ["I", "1a", 0.6106, 0, 0.0574], ["I", "1b", 0.1325, 0.5, 0.2112], ["I", "1b", 0.6151, 0.5, 0.5709]], "relaxed_in": "r²SCAN+rVV10", "starting_structure": "a calculated one, made by putting other elements into a structure from the Materials Project or the Crystallography Open Database and relaxing it with the learned potential PET-OMat"}, "ground_state": {"method": "r²SCAN+rVV10", "program": "our DFT code", "energy_above_hull_meV_per_atom": 33, "magnetic_order": "none"}, "repeats": [{"of": "a calculation of field gradients", "report": ["Electric field gradients at I, by VASP in r²SCAN+rVV10, for the crystal at rest. Vzz is the tensor's principal value of largest size, in 10²¹ V/m², and η its asymmetry. C_Q is the size of eQVzz/h, for ¹²⁷I, which has spin 5/2 and Q = −688 mb. Every atom is held where it was in our DFT code's calculation of the field gradients.", "I1: Vzz = −37.4 along b and η = 0.54, so ¹²⁷I has C_Q = 622 MHz and its highest NQR line at 177 MHz.", "I2: Vzz = −24.5 at 75° to its shortest bond (to Cd) and η = 0.14, so ¹²⁷I has C_Q = 408 MHz and its highest NQR line at 122 MHz.", "I3: Vzz = −25.3 at 74° to its shortest bond (to Zn) and η = 0.29, so ¹²⁷I has C_Q = 420 MHz and its highest NQR line at 124 MHz.", "Of these sites I1 counts, since its gradient is the largest.", "Vzz at other sites: Cd1 −12.6, Cd2 −18.0, Zn −7.24, As +2.64.", "Spin–orbit coupling is left out, which can move the gradients at and beside I.", "In our tests in r²SCAN, gradients of over 10²¹ V/m² differed between the two codes by 2.5% in the median, and by 14% or more at one site in ten.", "The number of sites follows from the structure, which the repeat holds, so it isn't checked."]}], "notes_on_the_results": {"notes": ["By Löwdin's projections, I1's p orbital along the axis of Vzz holds 1.98 electrons, and the two across it 1.78 each on average; I2's p orbital along the axis of Vzz holds 1.94 electrons, and the two across it 1.83 each on average; I3's p orbital along the axis of Vzz holds 1.93 electrons, and the two across it 1.82 each on average. These counts move charge from anions to cations, so they compare only between sites with like neighbours, and to about 0.03 electron. In our tests an imbalance of under 0.2 electron followed the gradient poorly."]}, "run_times": {"this_property": ["Our DFT code, r²SCAN+rVV10 single point with electric field gradients (7 atoms, 168 k-points): 65 s on 4 vCPUs (Intel Xeon).", "Our DFT code, r²SCAN+rVV10 single point (7 atoms, 168 k-points): 59 s on 4 vCPUs (Intel Xeon).", "Together these used 8.3 vCPU-minutes."]}}